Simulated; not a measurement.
{"formula": "LaTaO4", "space_group": "C2/c", "property": "spin–orbit splittings at the band edges", "method": {"name": "r²SCAN with spin–orbit coupling", "program": "dft", "known_error": "In our tests on 11 semiconductors with no atom heavier than tellurium, r²SCAN's split-off energies were typically 5% under the measured ones (in Carrier and Wei, arXiv:cond-mat/0403409), while its gaps are usually too narrow, and its spin splittings have had only one test against measurement (Sakano et al., arXiv:1205.3005)."}, "notes": ["The bands, and so the gap, were made self-consistent with spin–orbit coupling, with no atom moved.", "The crystal has an inversion, which with time reversal keeps every level twofold, so no band's spins are split.", "Coordinates of k are in the reciprocal axes of the conventional cell.", "The remaining notes are on the crystal's structure and ground state.", "In a wide-gap oxide of Ti, V, Nb, Ta, Mo or W, the gap in r²SCAN is typically 0 to 15% below the measured edge of absorption, by our tests."], "values": {"r²SCAN_gap_without_the_coupling_eV": 4.64, "r²SCAN_gap_with_the_coupling_eV": 4.63, "valence_top_at": "Γ", "conduction_bottom_at": "zone-boundary point k = (0, 1, 0)", "valence_spin_splitting_meV": 0, "valence_spin_splitting_coefficient_α_eV_Å": 0, "conduction_spin_splitting_meV": 0, "conduction_spin_splitting_coefficient_α_eV_Å": 0}, "structure": {"cell": {"a": 7.251, "b": 11.479, "c": 5.153, "beta": 129.34}, "sites": [["La", "4e", 0, 0.1328, 0.25], ["Ta", "4e", 0, 0.5969, 0.25], ["O", "8f", 0.1483, 0.2967, 0.6623], ["O", "8f", 0.2299, 0.4683, 0.196]], "relaxed_in": "r²SCAN", "starting_structure": "a calculated one from the Alexandria database"}, "ground_state": {"method": "r²SCAN", "program": "dft", "energy_above_hull_meV_per_atom": 0, "magnetic_order": "none"}, "notes_on_the_results": {"notes": ["Without the coupling, neither edge is a threefold level that lies clear of the other bands, so no split-off energy is given."]}, "run_times": {"this_property": ["r²SCAN+SOC single point with band energies (12 atoms, 60 k-points, with a search for the band edges over many further k-points): 13 s on 16 vCPUs (AMD EPYC)."]}}